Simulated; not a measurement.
{"formula": "CaGeSi", "space_group": "C2/m", "property": "relaxed structure and formation energy", "method": {"name": "r²SCAN", "program": "dft", "known_error": "On alloys and other crystals with few anions or none in our tests, it missed measured formation enthalpies by 0.05 eV per atom and volumes by 1.5% on average. Its competing phases and elements may have used any of our builds. Put on one zero, their energies agreed within 0.13 meV per atom in nine of ten, but about one magnetic run in fifty ended in another state."}, "notes": ["A learned potential took the relaxation's first steps, and DFT finished it. No distortion of lower symmetry was looked for, except any that an order of spins or orbitals brings, so the crystal may be unstable against one.", "The hull is built from a list of measured and predicted phases of these elements, in the same method. Most of those were relaxed by a learned potential and then loosely by DFT, which in a few left the potential's cell as it was.", "The states at the Fermi level are averaged over about 0.1 eV.", "The formation energy is relative to fcc Ca, diamond Ge and diamond Si."], "caution": "Some of these results are doubtful; see the notes after them.", "values": {"formation_energy_eV_per_atom": -0.489, "energy_above_hull_meV_per_atom": 15, "cohesive_energy_eV_per_atom": 4.03, "band_gap_eV": 0.0, "states_at_fermi_level_per_eV_per_atom": 0.18, "unenhanced_sommerfeld_coefficient_mJ_per_K2_per_mol_of_atoms": 0.41, "density_g_per_cm3": 3.37, "volume_Å3_per_atom": 23.12, "magnetic_order": "none", "dimensions_of_bonding": 3, "is_polar": false, "nearest_neighbours_Å": {"Si–Si": 2.4, "Ge–Si": 2.48, "Ca–Si": 3.09}, "neighbours": {"Ca": "4 Si (3 at 3.09 and 1 at 3.15 Å), 4 Ge (3 at 3.09 and 1 at 3.14 Å) and 6 Ca (2 at 3.86, 2 at 3.90 and 2 at 3.94 Å)", "Ge": "2 Si at 2.48 Å, 1 Ge at 2.55 Å and 4 Ca (3 at 3.09 and 1 at 3.14 Å)", "Si": "1 Si at 2.40 Å, 2 Ge at 2.48 Å and 4 Ca (3 at 3.09 and 1 at 3.15 Å)"}, "lowest_mixture_of_other_formulas": [{"formula": "CaGe", "space_group": "Cmcm", "share_of_atoms": 0.667, "formation_energy_eV_per_atom": -0.757, "structure_is_from": "the Materials Project"}, {"formula": "Si", "share_of_atoms": 0.333}], "energy_above_that_mixture_meV_per_atom": 15}, "structure": {"cell": {"a": 10.765, "b": 3.902, "c": 6.755, "beta": 102.12}, "sites": [["Ca", "4i", 0.2475, 0, 0.2523], ["Ge", "4i", 0.0512, 0, 0.8459], ["Si", "4i", 0.4535, 0, 0.6469]], "relaxed_in": "r²SCAN", "before_relaxation": {"source": "a calculated one from the Alexandria database", "space_group": "C2/m", "cell": {"a": 10.807, "b": 3.925, "c": 6.78, "beta": 102.14}, "sites": [["Ca", "4i", 0.2472, 0, 0.2533], ["Ge", "4i", 0.0522, 0, 0.8453], ["Si", "4i", 0.4529, 0, 0.6459]]}}, "notes_on_the_results": {"notes": ["Another structure of this formula, one from OQMD in space group R-3m, lies 6 meV per atom below the crystal. That structure has a formation energy of −0.495 eV per atom and 22.4 Å³ per atom, and is listed with 6 atoms in its primitive cell. On its own mesh of k-points, that structure's gap is zero in r²SCAN.", "No moments survive from a start with parallel spins.", "Its electrons could fill whole bands, but these overlap the next by at least 0.81 eV."]}, "run_times": {"relaxation_and_ground_state": ["The learned potential PET-MAD, first guess at the structure, which DFT may not use (6 atoms): 14 s on 4 vCPUs (Intel Xeon).", "r²SCAN single point, 3 runs (6 atoms): from 8 s (72 k-points, spin-polarised) to 15 s (288 k-points, spin-polarised, light settings) on 4 vCPUs (AMD EPYC), summing to 33 s.", "r²SCAN single point (6 atoms, 750 k-points): 9 s on 16 vCPUs (AMD EPYC).", "r²SCAN relaxation (6 atoms, 288 k-points, 6 steps): 12 s on 16 vCPUs (AMD EPYC).", "r²SCAN single point with band energies (6 atoms, 360 k-points, bands at 432 k-points): 7 s on 16 vCPUs (AMD EPYC).", "Together these used 11 vCPU-minutes."]}}